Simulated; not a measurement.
{"formula": "Ba3Cr2PuO9", "space_group": "P-3m1", "property": "altermagnetism and spin splitting", "method": {"name": "r²SCAN+U (U = 1 eV on Cr and 1 eV on Pu)", "program": "dft", "known_error": "Its classing of a given order agreed with a second analysis for all 137 antiferromagnets in our tests, so it is as sure as the calculated order and structure."}, "notes": ["In the calculated order, spins are opposed in all of the Cr–Cr pairs at 3.95 Å and in none of the Cr–Pu pairs at 4.14 Å. The real crystal's pattern can be another.", "The values leave out spin–orbit coupling.", "The remaining notes are on the crystal's structure and ground state.", "The moments on plutonium are the spins alone, without the orbital moment, which opposes the spin and is usually as large or larger. The real moments on plutonium, and their order, may be quite different, or they may vanish.", "In our tests on oxides, the gap in r²SCAN with a U missed measured ones by 0.5 eV on average, and was about as often too wide as too narrow.", "With spin–orbit coupling a gap in r²SCAN+U is usually too narrow, so it needn't be nearer the real one than the gap without.", "r²SCAN+U can choose the wrong magnetic order, or give one to a crystal that really has none."], "values": {"is_altermagnet": false, "largest_spin_moment_within_a_sphere_μB": 2.33}, "structure": {"cell": {"a": 5.738, "c": 7.124}, "sites": [["Ba", "1a", 0, 0, 0], ["Ba", "2d", "1/3", "2/3", 0.3127], ["Cr", "2d", "1/3", "2/3", 0.8488], ["Pu", "1b", 0, 0, 0.5], ["O", "3e", 0.5, 0, 0], ["O", "6i", 0.1698, 0.8302, 0.6708]], "relaxed_in": "r²SCAN+U (U = 1 eV on Cr and 1 eV on Pu)", "starting_structure": "a calculated one from the Alexandria database"}, "ground_state": {"method": "r²SCAN+U", "program": "dft", "energy_above_hull_meV_per_atom": 62, "magnetic_order": "antiferromagnetic"}, "notes_on_the_results": {"notes": ["It isn't an altermagnet, since a translation takes one spin's atoms to the other's, which makes the two spins' bands the same at every k-point. None of the orders that were searched is one."]}}